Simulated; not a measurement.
{"what": "The passage of one Au atom through monolayer 1T-HfSe₂ with two Se vacancies, one in each face and as close as they can be.", "series": ["Metals through monolayer 1T-HfSe₂ with two Se vacancies, one in each face and as close as they can be (the metal changes)", "Au through openings in monolayer 1T-HfSe₂ (the opening changes)", "Au through sheets with two chalcogen vacancies, one in each face and as close as they can be (the sheet changes)"], "method": "Plane-wave PAW DFT in our DFT code, with a smooth cutoff about 450 eV, Gaussian smearing of 0.01 eV, a dipole correction and a search for lower electronic states at each minimum and top. Structures, and every value that names no other method, are from r²SCAN+rVV10 on Γ alone, at its own lattice constant. The values of HSE06+rVV10, rev-vdW-DF2, RPBE are single points at those structures, and not their own minima or saddles. HSE06's rVV10 has our DFT code's own fitted damping. RPBE has no dispersion. Each value under energies includes the change that r²SCAN+rVV10 gave on a Γ-centred 3×3 k-mesh. The periodic cell is neutral, with one guest, and the sheet free-standing, with no substrate, metal film or field. Energies are static, with no zero-point or thermal terms, and with collinear spin and no spin–orbit coupling.", "search": "The learned potential PET-MAD-S 1.6 proposed the structures: it dropped the atom on up to ten spots of each face (or of one, where they're alike) and put it at 16 random places in the sheet, all within 3.5 Å of the defect's middle, and relaxed 4 ways through, of which 1 had its minima relaxed in DFT. The minima and tops given here were then relaxed in r²SCAN+rVV10, with every atom free and the cell fixed, the tops by a climbing elastic band. The atom was also dropped into the widest channel in r²SCAN+rVV10 itself. The path is the lowest over all those hops, which may be joined through copies by symmetry. Hops that looked far lower than the highest weren't climbed. No path was tried on which the atom stays behind in place of one of the sheet's, so a lower route may exist.", "lab_check": "The barriers are unchecked, as we found no measured one for a metal's passage through a known opening. Against related measurements, mostly on supported sheets or bulk crystals, r²SCAN+rVV10 missed two of our marks. Taking a top under the free atom's energy plus 0.3 eV as passable, it gave 4 of 5 reported outcomes (3 of them inferred with DFT's help), but not the only one that was blocked, Au at bilayer silica. For K on graphene it gave a binding 46% (0.46 eV) stronger, and a height just over 7% lower, than those on graphite, against marks of 25% and 7%. It met our marks on 6 bond lengths in graphene's holes (1.2% off on average; 4 are EXAFS fits of N-doped carbon powders) and on adatoms' sites and magnetism (5 of 6 right, but not Co's site).", "known_errors": "The search can miss a lower path or minimum. A second one, with other random starts and twice the effort, moved 5 of 58 random cases' barriers by over 0.1 eV: one down by 0.4 eV (53%), and four up by 8 to 14%. Another learned potential led DFT to a barrier over 0.1 eV lower in 2 of 27 (by 4 to 5%), and to such a deeper minimum in 1 of 28 (by 7% of its binding). Cells about twice as large moved 10 barriers by 0.05 eV on average (1.5% of their mean, but 45% of the smallest), and their binding energies by up to 7%, though the cases that depend most on the k-mesh weren't among them. In 4 cases VASP, on the same structures, differed by up to 0.02 eV in the barrier (at most 8%) and up to 0.13 eV in the binding energy (29% of that one).", "definitions": "A minimum counts if the guest has pulled none of the sheet's atoms from its place and lies within 4.3 Å of the defect's axis, or else only where no other was found. A landing is the lowest such one that an atom dropped from that side relaxed into, which can lie within the sheet, or at which the proposed paths stopped at over 2.1 Å from the middle on that side, if the way from there has the same top. A barrier is the path's top over that landing, so it leaves out the energy to get away again afterwards. The binding energy is the free atom's and the empty sheet's, less that of the deepest minimum that counts, which needn't lie on the path. A height is over the sheet's middle plane, as that lies about the atom. The solid metal is fcc Au.", "empty_sheet": {"cell": "Hf16Se30", "unstrained_lattice_constant_A": 3.755, "faces_are_alike": true, "widest_straight_channel_radius_to_the_nuclei_A": 2.28, "cell_moment_muB": {"r²SCAN+rVV10": 2.0, "HSE06+rVV10": 2.0, "rev-vdW-DF2": 2.0, "RPBE": 2.0}, "about_the_moments": "On the finer k-mesh r²SCAN+rVV10 gives the cell 1.78 μB, so these moments, and the splitting of any levels, come partly from the coarser one.", "highest_filled_and_lowest_empty_level_from_the_upper_vacuum_eV": {"r²SCAN+rVV10": [-4.89, -4.8], "HSE06+rVV10": [-4.94, -4.68]}, "about": "This is the lowest form that was found from starts near the plain cut. One whose atoms have hopped to other sites could be lower.", "largest_move_as_the_opening_relaxed_A": 0.4}, "free_atom_moment_muB": {"r²SCAN+rVV10": 1.0, "HSE06+rVV10": 1.0, "rev-vdW-DF2": 1.0, "RPBE": 1.0}, "outcome": "In r²SCAN+rVV10 the opening holds the atom 3.3 eV more tightly than the perfect sheet does, so getting away costs more than passing.", "energies": {"barrier_from_above_eV": {"r²SCAN+rVV10": 0.88, "HSE06+rVV10": 0.84, "rev-vdW-DF2": 0.89, "RPBE": 1.05}, "binding_energy_eV": {"r²SCAN+rVV10": 4.82, "HSE06+rVV10": 4.48, "rev-vdW-DF2": 4.5, "RPBE": 3.57}, "top_over_the_free_atom_eV": {"r²SCAN+rVV10": -3.94, "HSE06+rVV10": -3.64, "rev-vdW-DF2": -3.62, "RPBE": -2.53}, "deepest_minimum_over_the_solid_metal_eV": {"r²SCAN+rVV10": -1.0}, "top_over_the_solid_metal_eV": {"r²SCAN+rVV10": -0.13}, "deepest_minimum_over_an_adatom_on_the_perfect_sheet_eV": {"r²SCAN+rVV10": -3.31, "HSE06+rVV10": -3.05, "rev-vdW-DF2": -3.08, "RPBE": -3.03}, "top_over_an_adatom_on_the_perfect_sheet_eV": {"r²SCAN+rVV10": -2.43, "HSE06+rVV10": -2.21, "rev-vdW-DF2": -2.19, "RPBE": -1.99}}, "agreement": {"barrier_from_above": "The 4 functionals span 0.21 eV (24% of r²SCAN+rVV10's value), and agree on the sign.", "binding_energy": "The 4 functionals span 1.25 eV (26% of r²SCAN+rVV10's value), and agree on the sign.", "top_over_the_free_atom": "The 4 functionals span 1.41 eV (36% of r²SCAN+rVV10's value), and agree on the sign."}, "rates": {"about": "log₁₀ of the passages a second of an atom at the upper landing, by Arrhenius's law with an assumed, and not calculated, attempt frequency of 10¹³ per second. It leaves out getting away on the far side, and the atom's leaving by easier ways.", "at_100_C": {"r²SCAN+rVV10": 1.1, "HSE06+rVV10": 1.7, "rev-vdW-DF2": 1.0, "RPBE": -1.2, "spread_in_decades": 2.8}, "at_400_C": {"r²SCAN+rVV10": 6.4, "HSE06+rVV10": 6.7, "rev-vdW-DF2": 6.3, "RPBE": 5.1, "spread_in_decades": 1.6}}, "landing_from_above": {"height_A": 1.43, "nearest_neighbours_A": {"Hf": [2.78, 2.78, 2.82]}, "guest_hirshfeld_moment_muB": 0.02, "guest_bader_charge_e": -0.69, "largest_move_of_a_sheet_atom_A": 0.22, "cell_moment_muB": {"r²SCAN+rVV10": 1.0, "HSE06+rVV10": 1.0, "rev-vdW-DF2": 1.0, "RPBE": 1.0}, "about_the_moments": "On the finer k-mesh r²SCAN+rVV10 gives the cell 0.78 μB, so these moments, and the splitting of any levels, come partly from the coarser one.", "highest_filled_and_lowest_empty_level_from_the_upper_vacuum_eV": {"r²SCAN+rVV10": [-4.86, -4.76], "HSE06+rVV10": [-4.9, -4.63]}}, "top_of_the_path": {"height_A": -0.0, "nearest_neighbours_A": {"Hf": [2.61, 2.61, 2.74]}, "guest_hirshfeld_moment_muB": 0.01, "guest_bader_charge_e": -0.81, "largest_move_of_a_sheet_atom_A": 0.27, "cell_moment_muB": {"r²SCAN+rVV10": 1.0, "HSE06+rVV10": 1.0, "rev-vdW-DF2": 1.0, "RPBE": 1.0}, "about_the_moments": "On the finer k-mesh r²SCAN+rVV10 gives the cell 0.78 μB, so these moments, and the splitting of any levels, come partly from the coarser one.", "highest_filled_and_lowest_empty_level_from_the_upper_vacuum_eV": {"r²SCAN+rVV10": [-4.97, -4.83], "HSE06+rVV10": [-5.02, -4.71]}, "energy_of_bending_the_sheet_alone_eV": 0.46}, "path": {"about": "From above to below, in r²SCAN+rVV10, without the finer mesh. Energies count from the landing from above, and the images' include the smearing's entropy.", "steps": [{"minimum_eV": 0.0, "height_A": 1.43, "nearest_neighbours_A": {"Hf": [2.78, 2.78, 2.82]}}, {"hop": "climbed", "top_eV": 0.98, "images_height_A": [1.43, 1.28, 1.08, 0.7, -0.0, -0.88, -1.43], "images_eV": [0.0, 0.22, 0.63, 0.74, 0.98, 0.36, 0.0], "images_cell_moment_muB": [1.0, 1.0, 1.0, 1.0, 1.0, 1.0, 1.0]}, {"minimum_eV": 0.0, "height_A": -1.43, "nearest_neighbours_A": {"Hf": [2.78, 2.78, 2.82]}}], "crosses_this_far_from_the_axis_A": 0.8}, "structures": {"about": "Cartesian positions in Å, from r²SCAN+rVV10, of the guest and of 24 of the sheet's atoms about its way.", "cell": [[15.019, 0.0, 0.0], [-7.51, 13.007, 0.0], [0.0, 0.0, 17.0]], "empty": ["Hf -1.10 1.91 0.00", "Hf -2.87 4.96 0.00", "Se -0.92 3.84 1.60", "Se -2.86 2.72 -1.60", "Hf 2.87 -4.96 0.00", "Hf 1.10 -1.91 0.00", "Se 2.86 -2.72 1.60", "Se 0.92 -3.84 -1.60", "Hf 3.10 1.79 -0.24", "Se 4.64 0.57 1.47", "Se 2.68 -0.51 -1.49", "Hf 0.95 4.90 -0.06", "Se 2.81 3.73 1.47", "Se 0.90 2.58 -1.49", "Hf 4.72 -1.63 -0.06", "Se -4.85 -2.80 1.69", "Hf -4.72 1.63 0.06", "Se -2.68 0.51 1.49", "Se -4.64 -0.57 -1.47", "Hf -0.95 -4.90 0.06", "Se 0.95 -5.95 1.60", "Hf -3.10 -1.79 0.24", "Se -0.90 -2.58 1.49", "Se -2.81 -3.73 -1.48"], "landing_from_above": ["Au 0.89 0.51 1.42", "Hf -1.04 2.00 0.07", "Hf -2.87 4.97 -0.03", "Se -0.93 3.92 1.64", "Se -2.84 2.73 -1.58", "Hf 2.87 -4.98 -0.03", "Hf 1.21 -1.89 0.07", "Se 2.93 -2.76 1.64", "Se 0.94 -3.83 -1.58", "Hf 2.93 1.69 -0.13", "Se 4.64 0.54 1.52", "Se 2.75 -0.56 -1.55", "Hf 0.97 4.94 -0.07", "Se 2.78 3.75 1.52", "Se 0.89 2.66 -1.55", "Hf 4.76 -1.63 -0.08", "Se -4.85 -2.80 1.71", "Hf -4.73 1.64 0.04", "Se -2.65 0.51 1.45", "Se -4.63 -0.56 -1.48", "Hf -0.94 -4.91 0.04", "Se 0.95 -5.95 1.58", "Hf -3.12 -1.80 0.24", "Se -0.89 -2.55 1.45", "Se -2.80 -3.73 -1.48"], "top_of_the_path": ["Au -0.71 -0.41 0.02", "Hf -1.20 2.15 -0.07", "Hf -2.90 5.03 -0.01", "Se -0.94 3.96 1.63", "Se -2.99 2.82 -1.68", "Hf 2.91 -5.03 -0.01", "Hf 1.26 -2.12 -0.07", "Se 2.96 -2.80 1.63", "Se 0.95 -4.00 -1.68", "Hf 3.06 1.77 -0.26", "Se 4.61 0.57 1.47", "Se 2.73 -0.55 -1.49", "Hf 0.95 4.95 -0.04", "Se 2.80 3.71 1.47", "Se 0.89 2.64 -1.49", "Hf 4.76 -1.65 -0.04", "Se -4.85 -2.80 1.75", "Hf -4.76 1.66 0.00", "Se -2.80 0.67 1.55", "Se -4.61 -0.59 -1.43", "Hf -0.94 -4.96 0.00", "Se 0.95 -5.98 1.57", "Hf -3.07 -1.77 0.32", "Se -0.82 -2.76 1.55", "Se -2.81 -3.70 -1.43"]}, "run_times": ["relaxation with r²SCAN+rVV10 in our DFT code (3 atoms): 8 s on 8 vCPUs (AMD EPYC).", "starting structures, relaxed by the learned potential PET-MAD-S 1.6 (46 atoms): 51 s on 4 vCPUs (AMD EPYC).", "r²SCAN+rVV10 relaxations in our DFT code, with searches for lower electronic states, 20 runs (46 to 47 atoms): 120 to 891 s each on 16 vCPUs (AMD EPYC).", "a search for resting places and paths, by the learned potential PET-MAD-S 1.6 (47 atoms): 200 s on 8 vCPUs (AMD EPYC).", "r²SCAN+rVV10 climbing elastic band in our DFT code, with a search for lower electronic states at its top (47 atoms): 780 s on 16 vCPUs (AMD EPYC).", "single points in our DFT code, with searches for lower electronic states, by r²SCAN+rVV10, rev-vdW-DF2, RPBE, 4 runs (1 to 47 atoms): 32 to 1,292 s each on 16 vCPUs (AMD EPYC).", "HSE06+rVV10 single point in our DFT code, started from r²SCAN+rVV10's, with searches for lower electronic states, 4 runs (1 to 47 atoms): 14 to 59 s each on one H200.", "single points in our DFT code, with searches for lower electronic states, by r²SCAN+rVV10 (46 atoms): 375 s on 16 vCPUs (AMD EPYC).", "r²SCAN+rVV10 relaxation of the solid metal in our DFT code (1 atoms): 7 s on 8 vCPUs (AMD EPYC)."]}